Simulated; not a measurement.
{"formula": "La2Ga5Al3", "space_group": "Ibam", "property": "electric field gradients and quadrupole couplings", "method": {"name": "r²SCAN", "program": "dft", "known_error": "In our tests on 74 crystals, 83 quadrupole couplings of various elements lay typically 10% from the measured ones, and within 25% four times in five, though small ones can be far off."}, "notes": ["The gradients are for atoms at rest. Vzz is the tensor's principal value of largest size. A coupling is the size of eQVzz/h, for the isotope's tabulated quadrupole moment Q (Stone, IAEA, INDC(NDS)-0833, 2021). A site's number counts its element's sites in the structure's order."], "caution": "Some of these results are doubtful; see the notes after them.", "values": {"sites": {"La": {"Vzz_1e21_V_per_m2": 2.38, "asymmetry": 0.16, "isotope": "139La", "quadrupole_coupling_size_MHz": 11.9, "highest_NQR_line_MHz": 2.53}, "Ga1": {"Vzz_1e21_V_per_m2": -6.56, "asymmetry": 0.36, "isotope": "69Ga", "quadrupole_coupling_size_MHz": 27.1, "highest_NQR_line_MHz": 13.8}, "Ga2": {"Vzz_1e21_V_per_m2": -5.58, "asymmetry": 0.26, "isotope": "69Ga", "quadrupole_coupling_size_MHz": 23.1, "highest_NQR_line_MHz": 11.7}, "Ga3": {"Vzz_1e21_V_per_m2": -2.2, "asymmetry": 0.03, "isotope": "69Ga", "quadrupole_coupling_size_MHz": 9.1, "highest_NQR_line_MHz": 4.55}, "Al1": {"Vzz_1e21_V_per_m2": -1.63, "asymmetry": 0.11, "Vzz_axis": "along a", "isotope": "27Al", "quadrupole_coupling_size_MHz": 5.79, "highest_NQR_line_MHz": 1.73}, "Al2": {"Vzz_1e21_V_per_m2": -0.14, "asymmetry": 0.53, "Vzz_axis": "at 48° to its shortest bond (to Ga)", "isotope": "27Al", "quadrupole_coupling_size_MHz": 0.481, "highest_NQR_line_MHz": 0.137}}}, "structure": {"cell": {"a": 10.337, "b": 12.652, "c": 6.31}, "sites": [["La", "8j", 0.2398, 0.1257, 0], ["Ga", "4a", 0, 0, 0.25], ["Ga", "8g", 0, 0.2665, 0.25], ["Ga", "8j", 0.1409, 0.3838, 0], ["Al", "4b", 0.5, 0, 0.25], ["Al", "8j", 0.1166, 0.868, 0]], "relaxed_in": "r²SCAN", "starting_structure": "a calculated one from the Alexandria database"}, "ground_state": {"method": "r²SCAN", "program": "dft", "energy_above_hull_meV_per_atom": 37, "magnetic_order": "none"}, "notes_on_the_results": {"notes": ["At Al2, a coarser mesh of k-points changes the gradient by 17%.", "By Löwdin's projections, Al1's p orbital along the axis of Vzz holds 0.75 electrons, and the two across it 0.62 each on average; Al2's p orbital along the axis of Vzz holds 0.71 electrons, and the two across it 0.72 each on average. These counts move charge from anions to cations, so they compare only between sites with like neighbours, and to about 0.03 electron. In our tests an imbalance of under 0.2 electron followed the gradient poorly.", "At La, Ga1, Ga2 and Ga3, a coarser mesh of k-points may change the gradient by up to a quarter, or by 0.04 × 10²¹ V/m² where it is small."]}, "run_times": {"this_property": ["r²SCAN single point with electric field gradients, 2 runs (20 atoms): 22 s (256 k-points) and 77 s (540 k-points) on 16 vCPUs.", "r²SCAN single point (20 atoms, 256 k-points): 30 s on 16 vCPUs (AMD EPYC).", "Together these used 34 vCPU-minutes."]}}